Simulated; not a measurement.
{"layers_of": "Cp", "formula": "C5H5", "series": "Only the coverage changes.", "abbreviations": {"Cp": "cyclopentadienyl, C5H5"}, "face": "Al₃Ta(110)", "about": "Part of a network of reactions for the thermal atomic layer deposition of Al3Ta on itself. The slab was cut from the crystal at rev-vdW-DF2's lattice (a = 3.846, c = 8.550 Å), and is 8.1 Å thick, with its lowest 57% of atoms held and Al outermost. In rev-vdW-DF2 it had the lowest surface energy of 23 endings of 9 low-index faces that aren't polar, each in its smallest cell, at chemical potentials midway between those of the film's equilibria with its two neighbouring solids. In rev-vdW-DF2's tests of this slab with Cl, CO and an adatom, a finer k-mesh than the energies' moved an energy of adsorption by up to 0.01 eV (0.7%), a wider cell (where the site was the same) by 0.01 eV (0.6%), and more held layers by 0.04 eV (2.3%), where the percentages are of those energies' mean size.", "method": "Plane-wave PAW DFT in our DFT code. rev-vdW-DF2 made the structures and vibrations, from starts that learned potentials proposed, and r²SCAN+rVV10, optB88-vdW and RPBE are single points on those structures. optB88-vdW is close kin to rev-vdW-DF2, so their agreement shows little. RPBE has no dispersion, so it binds large fragments too weakly, to the slab and to each other. A star marks what is adsorbed. Energies are electronic, with no zero-point energy unless they say so. PET-MAD ran with D3 dispersion. The slab is Al66Ta18, with its lowest 48 atoms held, in a cell of 1.40 nm² by 27.5 Å, with a dipole correction. Its k-mesh is 2×2 shifted for structures and 3×3 for energies, which are extrapolated from a Gaussian smearing of 0.2 eV. Each energy had a search for lower electronic states. rev-vdW-DF2's also tested for a magnet, and the other methods have spin only where it found one. Each layer is the lowest that was found with every copy whole and touching the slab, and with no atom of the slab over about 1.8 Å from its site. It has to repeat with the cell, so an order that doesn't fit is missed. Copies may not come within bonding distance, of about 1.25 single bonds, except by metal, Si or B atoms, or as bare P. Nothing here tests a layer against breaking up, or against a compound of the film. The cell holds only a few copies, and some counts can't pack evenly in it. So where the binding jumps, and by how much, depends on the cell as well as on the ligand. ", "known_errors": ["Against 9 binding energies of H, O and small molecules on Ru, Rh and Ir, derived from measurements, the mean absolute error was 0.33 eV (29% of the mean size) in rev-vdW-DF2, 0.49 (43%) in r²SCAN+rVV10, 0.33 (29%) in optB88-vdW and 0.29 (25%) in RPBE. In rev-vdW-DF2, all of them were too strong. RPBE's error is mostly that of NH₃ and two alkanes, which it binds too weakly or not at all. In rev-vdW-DF2, 7 differences between them of over 0.2 eV (0.61 on average) were 25% off, and 100% had the right sign. So rev-vdW-DF2 missed our pass mark (0.2 eV and 25%, with differences under 50% off and 85% right in sign). Trends between faces are barely tested. No measured case had a halogen, a precursor or a large ligand, or was on Mo or a compound.", "Against the 7 densest layers seen in vacuum on Ru and Rh, the mean absolute error was 0.10 of a layer (17% of the mean size) in rev-vdW-DF2, 0.14 (23%) in r²SCAN+rVV10, 0.10 (17%) in optB88-vdW and 0.08 (14%) in RPBE. Ours end where one more molecule binds by under 30 kT, partly at assumed temperatures, and Cl's and Br's were 56% and 31% too dense in rev-vdW-DF2, though slow sticking may limit the measured ones. Against 2 measured falls of binding with coverage on Ru, the mean absolute error was 0.18 eV (41% of the mean size) in rev-vdW-DF2, 0.15 (34%) in r²SCAN+rVV10, 0.18 (40%) in optB88-vdW and 0.07 (16%) in RPBE. So rev-vdW-DF2 met our pass mark (20% in the layers, and 0.2 eV and 50% in the falls). No measured case was of a large ligand, or on Mo or a compound.", "For 42 random fragments and faces, a search twice as long from another seed differed by 0.010 eV a copy on average over 216 counts (4% of their mean change with coverage), and 0.24 at worst, where no atom of the slab had moved by over 0.8 Å. Where one had, it was 0.037 eV a copy on average over 69 counts (11% of their mean change with coverage), and 0.23 at worst.", "In 54 random cases with no spin in the narrower cells, VASP's r²SCAN+rVV10 gave the changes in a copy's mean energy with coverage within 0.011 eV of this program's on average (2.4% of their mean size), and 0.05 eV at worst."], "search": "At each count the learned potential PET-MAD began 64 to 96 relaxations, of ordered and random arrangements and of changes to the lowest. Another learned potential also ranked the lowest, with short anneals. DFT relaxed up to 5 of each count, and a lower one may exist.", "reaction": "5 CH4(g) → (Cp)* + 7.5 H2(g)", "how_to_read": "A further copy's energy is the mean for those added since the row before. Structures have z from the clean slab's highest atom, and leave out H. Distances between copies leave out H.", "clean_face_in_rev-vdW-DF2": {"sides_Å": [[10.88, 0.0], [-2.72, 12.82]], "repeats_of_its_smallest_cell": 6, "work_function_eV": 4.01, "highest_atoms_Å": "Ta 2.72 0.00 -1.26; Ta 8.16 0.00 -1.26; Ta 5.44 4.28 -1.26; Ta 0.00 4.27 -1.26; Ta 2.72 8.55 -1.26; Ta 8.16 8.55 -1.26; Al 5.44 0.00 -1.05; Al 0.00 0.00 -1.05; Al 8.16 4.28 -1.05; Al 2.72 4.27 -1.05; Al 5.44 8.55 -1.05; Al 0.00 8.55 -1.05; Al 6.80 2.14 0.00; Al 1.36 2.14 0.00; Al -1.36 6.41 0.00; Al 4.08 6.41 0.00; Al 6.80 10.69 0.00; Al 1.36 10.69 0.00; Al 4.08 2.14 0.00; Al 9.52 2.14 0.00; Al 6.80 6.41 0.00; Al 1.36 6.41 0.00; Al 4.08 10.69 0.00; Al -1.36 10.69 0.00"}, "layers": [{"copies": 1, "per_nm²": 0.7, "each_further_copy_eV": {"rev-vdW-DF2": 4.91, "r²SCAN+rVV10": 5.67, "optB88-vdW": 4.84, "RPBE": 6.17, "range": "1.33 eV, 25% of their mean size (0.83 eV without RPBE)", "signs": "agree"}, "in_rev-vdW-DF2": {"copies_by_their_bonds": {"C to 1 Al (×2)": 1}, "bonds_to_the_slab_Å": {"C–Al": "2.29 to 2.30"}, "mean_bader_charge_e": -0.76, "work_function_eV": 4.04, "largest_move_of_a_slab_atom_Å": 0.16, "structure_Å": "C -3.41 9.34 2.75; C -2.03 9.34 2.75; C -1.56 10.66 2.44; C -2.71 11.50 2.30; C -3.87 10.67 2.44"}}, {"copies": 2, "per_nm²": 1.4, "each_further_copy_eV": {"rev-vdW-DF2": 4.95, "r²SCAN+rVV10": 5.73, "optB88-vdW": 4.86, "RPBE": 6.27, "range": "1.41 eV, 26% of their mean size (0.87 eV without RPBE)", "signs": "agree"}, "mean_of_all_copies_eV": {"rev-vdW-DF2": 4.93, "r²SCAN+rVV10": 5.7, "optB88-vdW": 4.85, "RPBE": 6.22}, "in_rev-vdW-DF2": {"copies_by_their_bonds": {"C to 1 Al (×2)": 2}, "bonds_to_the_slab_Å": {"C–Al": "2.29 to 2.33"}, "to_the_nearest_other_copy_Å": "4.32", "mean_bader_charge_e": -0.76, "work_function_eV": 4.11, "largest_move_of_a_slab_atom_Å": 0.16, "structure_Å": "C 4.31 6.45 2.43; C 4.69 5.10 2.74; C 6.07 5.01 2.76; C 6.61 6.31 2.47; C 5.52 7.21 2.31; C 1.13 2.17 2.45; C -0.02 1.34 2.31; C -1.17 2.18 2.45; C -0.71 3.50 2.75; C 0.68 3.50 2.75"}}, {"copies": 3, "per_nm²": 2.2, "each_further_copy_eV": {"rev-vdW-DF2": 5.13, "r²SCAN+rVV10": 5.93, "optB88-vdW": 5.04, "RPBE": 6.52, "range": "1.48 eV, 26% of their mean size (0.89 eV without RPBE)", "signs": "agree"}, "mean_of_all_copies_eV": {"rev-vdW-DF2": 4.99, "r²SCAN+rVV10": 5.78, "optB88-vdW": 4.91, "RPBE": 6.32}, "in_rev-vdW-DF2": {"copies_by_their_bonds": {"C to 1 Al (×2)": 3}, "bonds_to_the_slab_Å": {"C–Al": "2.29 to 2.37"}, "to_the_nearest_other_copy_Å": "3.52 to 4.28", "mean_bader_charge_e": -0.76, "work_function_eV": 4.2, "largest_move_of_a_slab_atom_Å": 0.17, "structure_Å": "C 0.01 1.32 2.31; C -1.15 2.14 2.45; C -0.70 3.47 2.75; C 0.68 3.48 2.76; C 1.16 2.16 2.45; C 4.74 4.98 2.70; C 6.12 4.82 2.73; C 6.73 6.09 2.48; C 5.69 7.05 2.32; C 4.44 6.35 2.42; C 2.58 11.71 2.23; C 1.47 10.85 2.45; C 1.98 9.59 2.91; C 3.36 9.66 2.95; C 3.77 10.96 2.48"}}, {"copies": 4, "per_nm²": 2.9, "each_further_copy_eV": {"rev-vdW-DF2": 5.54, "r²SCAN+rVV10": 6.26, "optB88-vdW": 5.43, "RPBE": 7.52, "range": "2.09 eV, 34% of their mean size (0.83 eV without RPBE)", "signs": "agree"}, "mean_of_all_copies_eV": {"rev-vdW-DF2": 5.13, "r²SCAN+rVV10": 5.9, "optB88-vdW": 5.04, "RPBE": 6.62}, "in_rev-vdW-DF2": {"copies_by_their_bonds": {"C to 1 Al (×2)": 4}, "bonds_to_the_slab_Å": {"C–Al": "2.27 to 2.38"}, "to_the_nearest_other_copy_Å": "3.32 to 3.33", "mean_bader_charge_e": -0.75, "work_function_eV": 4.3, "largest_move_of_a_slab_atom_Å": 0.16, "structure_Å": "C -3.85 10.10 2.85; C -2.69 9.41 3.22; C -1.58 10.22 2.91; C -2.03 11.41 2.29; C -3.48 11.34 2.25; C 3.43 9.92 3.09; C 3.89 11.13 2.47; C 2.74 11.89 2.14; C 1.59 11.12 2.45; C 2.05 9.91 3.08; C 4.69 6.53 2.29; C 4.28 5.21 2.62; C 5.42 4.41 2.79; C 6.56 5.22 2.63; C 6.14 6.54 2.30; C 1.13 6.33 2.42; C -0.04 7.13 2.26; C -1.17 6.28 2.41; C -0.68 4.97 2.73; C 0.70 5.00 2.74"}}, {"copies": 5, "per_nm²": 3.6, "each_further_copy_eV": {"rev-vdW-DF2": 5.8, "r²SCAN+rVV10": 6.55, "optB88-vdW": 5.69, "RPBE": 7.54, "range": "1.85 eV, 29% of their mean size (0.86 eV without RPBE)", "signs": "agree"}, "mean_of_all_copies_eV": {"rev-vdW-DF2": 5.27, "r²SCAN+rVV10": 6.03, "optB88-vdW": 5.17, "RPBE": 6.8}, "in_rev-vdW-DF2": {"copies_by_their_bonds": {"C to 1 Al (×2)": 5}, "bonds_to_the_slab_Å": {"C–Al": "2.19 to 2.37"}, "to_the_nearest_other_copy_Å": "3.20 to 3.32", "mean_bader_charge_e": -0.75, "work_function_eV": 4.23, "largest_move_of_a_slab_atom_Å": 0.14, "structure_Å": "C 8.88 7.20 3.15; C 9.36 6.03 2.46; C 8.22 5.28 2.07; C 7.05 6.01 2.42; C 7.49 7.18 3.13; C 6.69 11.58 2.74; C 5.53 12.25 3.13; C 4.42 11.40 2.90; C 4.87 10.21 2.29; C 6.32 10.31 2.20; C 5.39 3.28 3.52; C 4.19 2.74 3.05; C 4.49 1.66 2.18; C 5.94 1.52 2.16; C 6.46 2.53 3.00; C -1.12 10.49 2.43; C 0.01 9.68 2.09; C 1.19 10.39 2.46; C 0.77 11.59 3.12; C -0.62 11.66 3.08; C 1.63 6.88 3.09; C 2.02 5.78 2.28; C 3.47 5.82 2.19; C 3.90 6.94 2.95; C 2.78 7.60 3.46"}}, {"copies": 6, "per_nm²": 4.3, "each_further_copy_eV": {"rev-vdW-DF2": 6.45, "r²SCAN+rVV10": 7.14, "optB88-vdW": 6.38, "RPBE": 8.37, "range": "1.99 eV, 28% of their mean size (0.76 eV without RPBE)", "signs": "agree"}, "mean_of_all_copies_eV": {"rev-vdW-DF2": 5.46, "r²SCAN+rVV10": 6.21, "optB88-vdW": 5.37, "RPBE": 7.06}, "in_rev-vdW-DF2": {"copies_by_their_bonds": {"C to 1 Al (×3)": 2, "C to 1 Al (×2)": 2, "C to 1 Al": 1, "C to 1 Al (×2); C to 2 Al and 1 Ta; H to 1 Ta": 1}, "bonds_to_the_slab_Å": {"C–Al": "2.16 to 2.54", "C–Ta": "2.56", "H–Ta": "2.04"}, "to_the_nearest_other_copy_Å": "3.09 to 3.29", "mean_bader_charge_e": -0.8, "work_function_eV": 4.17, "largest_move_of_a_slab_atom_Å": 0.27, "structure_Å": "C -1.52 1.46 3.43; C -1.08 2.38 2.39; C 0.35 2.59 2.70; C 0.70 1.84 3.79; C -0.47 1.14 4.25; C 8.90 7.30 3.06; C 9.26 6.06 2.43; C 8.05 5.42 2.07; C 6.96 6.27 2.40; C 7.52 7.43 3.03; C 6.68 11.56 1.97; C 5.48 11.99 1.26; C 4.37 11.45 2.04; C 4.90 10.75 3.16; C 6.29 10.82 3.12; C 5.04 3.44 3.43; C 4.08 2.62 2.81; C 4.75 1.58 2.11; C 6.18 1.79 2.31; C 6.31 2.92 3.16; C -1.18 10.36 2.27; C 0.11 9.75 2.07; C 1.09 10.63 2.58; C 0.42 11.75 3.14; C -0.95 11.59 2.96; C 1.62 7.00 3.09; C 2.10 5.91 2.32; C 3.54 6.08 2.18; C 3.87 7.30 2.86; C 2.70 7.85 3.38"}}, {"copies": 7, "per_nm²": 5.0, "each_further_copy_eV": {"rev-vdW-DF2": 8.88, "r²SCAN+rVV10": 9.85, "optB88-vdW": 8.66, "RPBE": 10.53, "range": "1.87 eV, 20% of their mean size (1.19 eV without RPBE)", "signs": "agree"}, "mean_of_all_copies_eV": {"rev-vdW-DF2": 5.95, "r²SCAN+rVV10": 6.73, "optB88-vdW": 5.84, "RPBE": 7.56}, "in_rev-vdW-DF2": {"copies_by_their_bonds": {"C to 1 Al": 3, "C to 1 Al (×2)": 2, "C to 1 Al (×2); C to 2 Al": 1, "C to 1 Al (×2); C to 2 Al and 1 Ta; H to 1 Ta": 1}, "bonds_to_the_slab_Å": {"C–Al": "2.06 to 2.53", "C–Ta": "2.55", "H–Ta": "2.03"}, "to_the_nearest_other_copy_Å": "2.98 to 3.16", "work_function_eV": 4.16, "largest_move_of_a_slab_atom_Å": 0.41, "structure_Å": "C 4.32 6.76 2.41; C 4.78 5.70 3.25; C 6.17 5.69 3.25; C 6.63 6.75 2.42; C 5.49 7.44 1.93; C -1.17 2.97 1.97; C -0.01 3.46 1.24; C 1.15 3.01 2.00; C 0.67 2.33 3.16; C -0.71 2.30 3.14; C 4.94 9.94 3.56; C 5.13 10.69 2.28; C 5.59 12.04 2.74; C 5.71 12.03 4.10; C 5.32 10.73 4.60; C 1.17 5.94 3.12; C 0.79 6.90 2.14; C -0.68 7.01 2.19; C -1.09 6.10 3.22; C 0.02 5.46 3.76; C 9.54 12.13 3.03; C 8.78 11.22 2.15; C 8.44 10.09 3.04; C 8.96 10.32 4.28; C 9.63 11.59 4.28; C 4.29 2.20 3.35; C 4.69 2.76 2.12; C 6.17 2.73 2.10; C 6.57 2.15 3.33; C 5.43 1.83 4.08; C 1.87 10.21 4.47; C 1.15 9.76 3.40; C 1.23 10.74 2.31; C 2.10 11.81 2.86; C 2.45 11.48 4.14"}}], "denser_layers": "The search stopped once further copies bound over 3.5 eV more weakly than a lone one on PET-MAD. Beyond 6 in the cell further copies bind over 3.5 eV more weakly than a lone one in rev-vdW-DF2, so those rows are forced packings. A real layer may saturate well before that.", "whether_the_methods_agree_on_further_copies": {"margin_eV": 0.05, "on_each_member's_sign": {"agree": 7, "disagree": 0}, "on_each_pair's_order": {"agree": 19, "disagree": 0, "too_close_to_tell": 2}}, "run_times": ["a search for a fragment's layers with the learned potential PET-MAD (164 atoms): 5,798 s on 16 vCPUs (AMD EPYC).", "anneals by molecular dynamics, and relaxations with a learned potential, and not DFT, 7 runs (94 to 154 atoms): 36 to 116 s each on one shared H100.", "relaxations with a learned potential, and not DFT, 7 runs (94 to 154 atoms): 1 to 4 s each on one shared H100.", "rev-vdW-DF2 relaxation of a slab in our DFT code, 31 runs (84 to 154 atoms): 34 to 537 s each on 16 vCPUs (AMD EPYC).", "rev-vdW-DF2 single point on a slab in our DFT code, with a search for lower electronic states, 9 runs (84 to 154 atoms): 17 to 356 s each on 16 vCPUs (AMD EPYC).", "r²SCAN+rVV10 single point on a slab in our DFT code, with a search for lower electronic states, 8 runs (84 to 154 atoms): 101 to 764 s each on 16 vCPUs (AMD EPYC, Intel Xeon).", "optB88-vdW single point on a slab in our DFT code, with a search for lower electronic states, 8 runs (84 to 154 atoms): 38 to 221 s each on 16 vCPUs (AMD EPYC, Intel Xeon).", "RPBE single point on a slab in our DFT code, with a search for lower electronic states, 8 runs (84 to 154 atoms): 33 to 146 s each on 16 vCPUs (AMD EPYC, Intel Xeon)."]}